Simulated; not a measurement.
{"material": "amorphous Zr₀.₇Zn₀.₃O₁.₂₄N₀.₃₁ on 4H-SiC", "family": "amorphous insulators on GaN and silicon carbide", "design": {"channel": "4H-SiC", "host": "Zr", "guest": "Zn", "share": 0.3, "nitrogen": 0.2}, "what": "one periodic stack of amorphous Zr₀.₇Zn₀.₃O₁.₂₄N₀.₃₁ and 4H-SiC(0001), with two interfaces", "formula": "Zn12Zr28C120H24N14O59Si120", "method": "Quenched from the melt with the learned potential PET-MAD, and partly relaxed in r²SCAN with the channel's inner planes held. The barriers use this stack's line-up, HSE06 edges for the channel, and dielectric-dependent PBE0 edges for the vibrating glass. The channel is two mirrored halves, whose backs are capped with hydrogen and face each other across a gap.", "check_against_measurements": {"summary": "Barriers for holes were compared with 18 photoemission values from three groups, mostly of simple oxides on GaN. A change of insulator within one group's values was 0.63 eV off, against 1.03 eV for predicting no change, but among the metal oxides alone it was hardly better than predicting no change. Barriers for electrons failed the same check (1.6 eV off, no better than no change), and oxynitrides, the interface's own dipole and the other properties are unchecked.", "properties": {"barrier for holes": {"bar": "missed, with an error in a change of 0.63 eV, where 0.5 was allowed and predicting no change gives 1.03", "least_change_taken_as_resolved": "0.65 eV"}}, "failed": {"barrier for electrons": "an error in a change of 1.63 eV, against a bar of 0.50 and 1.60 for predicting no change"}}, "known_limit": "Against 12 measured cases on GaN and SiC, ten of this method's conduction edges were within about 0.8 eV, as often high as low. MgO's was about 3 eV too low, and that of an oxide of Al and Ti 1.5 eV too high. So a change in the barrier for electrons between insulators was no better than predicting none.", "caveats": ["By our own rule, a cell is partly crystallised if its cations' strongest Bragg peak is over half a perfect crystal's. Glassy ones have 0.15 to 0.4 of it, and some lie between.", "The hybrid's gaps of these glasses can miss those of real films by about 2 eV either way. Silica's is 9.9 eV against a measured 8.9 (Afanas'ev and Stesmans, 2000), and MgO's barriers on GaN are 2.3 eV for holes and 0.1 for electrons, against a measured 1.2 and 2.8 (Supardan and colleagues, 2019)."], "quench_ps": 13.8, "partly_crystallised": false, "strongest_bragg_peak_of_the_cations": 0.184, "barriers_ev": {"electrons": -0.374, "holes": 1.384}, "r2scan_gap_at_one_k_point_ev": 1.913, "largest_force_left_ev_angstrom": 0.064, "structure_from_learned_potential": {"lattice_angstrom": [[9.228, 5.328, 0.0], [-9.228, 5.328, 0.0], [0.0, 0.0, 44.011]], "sites_fractional": [["Si", 0.0056, 0.5049, 0.6218], ["Si", 0.1688, 0.8344, 0.6242], ["Si", 0.0056, 0.0054, 0.6222], ["Si", 0.1701, 0.3373, 0.623], ["Si", 0.3353, 0.6688, 0.6231], ["Si", 0.3329, 0.1686, 0.621], ["Si", 0.5025, 0.5018, 0.6215], ["Si", 0.6687, 0.8359, 0.6263], ["Si", 0.4976, 0.9989, 0.6244], ["Si", 0.6721, 0.3371, 0.6219], ["Si", 0.8328, 0.6679, 0.624], ["Si", 0.8363, 0.1711, 0.6233], ["C", 0.1705, 0.6706, 0.6083], ["C", 0.3332, 0.001, 0.6087], ["C", 0.1689, 0.171, 0.6077], ["C", 0.3358, 0.5027, 0.6083], ["C", 0.5023, 0.8353, 0.6096], ["C", 0.5032, 0.3346, 0.6083], ["C", 0.6686, 0.6698, 0.6091], ["C", 0.836, 0.0031, 0.6096], ["C", 0.6669, 0.1672, 0.6092], ["C", 0.8365, 0.5039, 0.6086], ["C", 0.0011, 0.8341, 0.6098], ["C", 0.0027, 0.3357, 0.6085], ["Si", 0.1676, 0.6678, 0.5655], ["Si", 0.3332, 0.9996, 0.5657], ["Si", 0.1666, 0.1674, 0.5651], ["Si", 0.3337, 0.5008, 0.5655], ["Si", 0.5008, 0.8338, 0.5664], ["Si", 0.5007, 0.3334, 0.5652], ["Si", 0.6671, 0.668, 0.566], ["Si", 0.8332, 0.0003, 0.5662], ["Si", 0.6664, 0.1663, 0.5659], ["Si", 0.8338, 0.501, 0.5655], ["Si", 0.9999, 0.833, 0.5661], ["Si", 0.0004, 0.3333, 0.5656], ["C", 0.1667, 0.5, 0.5513], ["C", 0.3333, 0.8333, 0.5513], ["C", 0.1667, 1.0, 0.5513], ["C", 0.3333, 0.3333, 0.5513], ["C", 0.5, 0.6667, 0.5513], ["C", 0.5, 0.1667, 0.5513], ["C", 0.6667, 0.5, 0.5513], ["C", 0.8333, 0.8333, 0.5513], ["C", 0.6667, 1.0, 0.5513], ["C", 0.8333, 0.3333, 0.5513], ["C", 0.0, 0.6667, 0.5513], ["C", 0.0, 0.1667, 0.5513], ["Si", 0.1667, 0.5, 0.5082], ["Si", 0.3333, 0.8333, 0.5082], ["Si", 0.1667, 1.0, 0.5082], ["Si", 0.3333, 0.3333, 0.5082], ["Si", 0.5, 0.6667, 0.5082], ["Si", 0.5, 0.1667, 0.5082], ["Si", 0.6667, 0.5, 0.5082], ["Si", 0.8333, 0.8333, 0.5082], ["Si", 0.6667, 1.0, 0.5082], ["Si", 0.8333, 0.3333, 0.5082], ["Si", 0.0, 0.6667, 0.5082], ["Si", 0.0, 0.1667, 0.5082], ["C", 0.1667, 0.6667, 0.4939], ["C", 0.3333, 0.0, 0.4939], ["C", 0.1667, 0.1667, 0.4939], ["C", 0.3333, 0.5, 0.4939], ["C", 0.5, 0.8333, 0.4939], ["C", 0.5, 0.3333, 0.4939], ["C", 0.6667, 0.6667, 0.4939], ["C", 0.8333, 0.0, 0.4939], ["C", 0.6667, 0.1667, 0.4939], ["C", 0.8333, 0.5, 0.4939], ["C", 0.0, 0.8333, 0.4939], ["C", 0.0, 0.3333, 0.4939], ["Si", 0.1667, 0.6667, 0.451], ["Si", 0.3333, 0.0, 0.451], ["Si", 0.1667, 0.1667, 0.451], ["Si", 0.3333, 0.5, 0.451], ["Si", 0.5, 0.8333, 0.451], ["Si", 0.5, 0.3333, 0.451], ["Si", 0.6667, 0.6667, 0.451], ["Si", 0.8333, 0.0, 0.451], ["Si", 0.6667, 0.1667, 0.451], ["Si", 0.8333, 0.5, 0.451], ["Si", 0.0, 0.8333, 0.451], ["Si", 0.0, 0.3333, 0.451], ["C", 1.0, 0.5, 0.4369], ["C", 0.1667, 0.8333, 0.4369], ["C", 0.0, 0.0, 0.4369], ["C", 0.1667, 0.3333, 0.4369], ["C", 0.3333, 0.6667, 0.4369], ["C", 0.3333, 0.1667, 0.4369], ["C", 0.5, 0.5, 0.4369], ["C", 0.6667, 0.8333, 0.4369], ["C", 0.5, 1.0, 0.4369], ["C", 0.6667, 0.3333, 0.4369], ["C", 0.8333, 0.6667, 0.4369], ["C", 0.8333, 0.1667, 0.4369], ["Si", 1.0, 0.5, 0.3938], ["Si", 0.1667, 0.8333, 0.3938], ["Si", 0.0, 0.0, 0.3938], ["Si", 0.1667, 0.3333, 0.3938], ["Si", 0.3333, 0.6667, 0.3938], ["Si", 0.3333, 0.1667, 0.3938], ["Si", 0.5, 0.5, 0.3938], ["Si", 0.6667, 0.8333, 0.3938], ["Si", 0.5, 1.0, 0.3938], ["Si", 0.6667, 0.3333, 0.3938], ["Si", 0.8333, 0.6667, 0.3938], ["Si", 0.8333, 0.1667, 0.3938], ["C", 0.1667, 0.6667, 0.3795], ["C", 0.3333, 0.0, 0.3795], ["C", 0.1667, 0.1667, 0.3795], ["C", 0.3333, 0.5, 0.3795], ["C", 0.5, 0.8333, 0.3795], ["C", 0.5, 0.3333, 0.3795], ["C", 0.6667, 0.6667, 0.3795], ["C", 0.8333, 0.0, 0.3795], ["C", 0.6667, 0.1667, 0.3795], ["C", 0.8333, 0.5, 0.3795], ["C", 0.0, 0.8333, 0.3795], ["C", 0.0, 0.3333, 0.3795], ["H", 0.1667, 0.6667, 0.3552], ["H", 0.3333, 0.0, 0.3552], ["H", 0.1667, 0.1667, 0.3552], ["H", 0.3333, 0.5, 0.3552], ["H", 0.5, 0.8333, 0.3552], ["H", 0.5, 0.3333, 0.3552], ["H", 0.6667, 0.6667, 0.3552], ["H", 0.8333, 0.0, 0.3552], ["H", 0.6667, 0.1667, 0.3552], ["H", 0.8333, 0.5, 0.3552], ["H", 0.0, 0.8333, 0.3552], ["H", 0.0, 0.3333, 0.3552], ["Si", 0.9991, 0.5015, 0.0011], ["Si", 0.1674, 0.8372, 0.0015], ["Si", 0.9975, 0.9981, 0.9986], ["Si", 0.1663, 0.334, 0.9998], ["Si", 0.3329, 0.6669, 0.001], ["Si", 0.3322, 0.1673, 0.9994], ["Si", 0.5002, 0.5015, 0.9978], ["Si", 0.6644, 0.8317, 0.0012], ["Si", 0.5006, 0.0012, 0.0005], ["Si", 0.6708, 0.3353, 0.9983], ["Si", 0.8324, 0.6665, 0.0008], ["Si", 0.8348, 0.1675, 0.9985], ["C", 0.1675, 0.6693, 0.0146], ["C", 0.3344, 0.0032, 0.0145], ["C", 0.1652, 0.1657, 0.0135], ["C", 0.3342, 0.5002, 0.0139], ["C", 0.4993, 0.8338, 0.0146], ["C", 0.501, 0.3344, 0.0125], ["C", 0.6646, 0.6657, 0.0142], ["C", 0.8321, 0.9997, 0.0137], ["C", 0.6688, 0.1683, 0.0136], ["C", 0.8322, 0.5003, 0.0148], ["C", 0.9991, 0.8339, 0.0144], ["C", 0.0001, 0.3335, 0.0141], ["Si", 0.1668, 0.6671, 0.0575], ["Si", 0.3336, 0.001, 0.0574], ["Si", 0.1663, 0.1663, 0.0568], ["Si", 0.3337, 0.4998, 0.057], ["Si", 0.5001, 0.8336, 0.0575], ["Si", 0.5003, 0.3337, 0.0564], ["Si", 0.6659, 0.666, 0.0572], ["Si", 0.8333, 0.0002, 0.0569], ["Si", 0.6675, 0.1675, 0.0568], ["Si", 0.8326, 0.4996, 0.0573], ["Si", 0.9997, 0.8335, 0.0573], ["Si", 0.9998, 0.3329, 0.057], ["C", 0.1667, 0.5, 0.0714], ["C", 0.3333, 0.8333, 0.0714], ["C", 0.1667, 1.0, 0.0714], ["C", 0.3333, 0.3333, 0.0714], ["C", 0.5, 0.6667, 0.0714], ["C", 0.5, 0.1667, 0.0714], ["C", 0.6667, 0.5, 0.0714], ["C", 0.8333, 0.8333, 0.0714], ["C", 0.6667, 1.0, 0.0714], ["C", 0.8333, 0.3333, 0.0714], ["C", 0.0, 0.6667, 0.0714], ["C", 0.0, 0.1667, 0.0714], ["Si", 0.1667, 0.5, 0.1144], ["Si", 0.3333, 0.8333, 0.1144], ["Si", 0.1667, 1.0, 0.1144], ["Si", 0.3333, 0.3333, 0.1144], ["Si", 0.5, 0.6667, 0.1144], ["Si", 0.5, 0.1667, 0.1144], ["Si", 0.6667, 0.5, 0.1144], ["Si", 0.8333, 0.8333, 0.1144], ["Si", 0.6667, 1.0, 0.1144], ["Si", 0.8333, 0.3333, 0.1144], ["Si", 0.0, 0.6667, 0.1144], ["Si", 0.0, 0.1667, 0.1144], ["C", 0.1667, 0.6667, 0.1287], ["C", 0.3333, 0.0, 0.1287], ["C", 0.1667, 0.1667, 0.1287], ["C", 0.3333, 0.5, 0.1287], ["C", 0.5, 0.8333, 0.1287], ["C", 0.5, 0.3333, 0.1287], ["C", 0.6667, 0.6667, 0.1287], ["C", 0.8333, 0.0, 0.1287], ["C", 0.6667, 0.1667, 0.1287], ["C", 0.8333, 0.5, 0.1287], ["C", 0.0, 0.8333, 0.1287], ["C", 0.0, 0.3333, 0.1287], ["Si", 0.1667, 0.6667, 0.1716], ["Si", 0.3333, 0.0, 0.1716], ["Si", 0.1667, 0.1667, 0.1716], ["Si", 0.3333, 0.5, 0.1716], ["Si", 0.5, 0.8333, 0.1716], ["Si", 0.5, 0.3333, 0.1716], ["Si", 0.6667, 0.6667, 0.1716], ["Si", 0.8333, 0.0, 0.1716], ["Si", 0.6667, 0.1667, 0.1716], ["Si", 0.8333, 0.5, 0.1716], ["Si", 0.0, 0.8333, 0.1716], ["Si", 0.0, 0.3333, 0.1716], ["C", 1.0, 0.5, 0.1858], ["C", 0.1667, 0.8333, 0.1858], ["C", 0.0, 0.0, 0.1858], ["C", 0.1667, 0.3333, 0.1858], ["C", 0.3333, 0.6667, 0.1858], ["C", 0.3333, 0.1667, 0.1858], ["C", 0.5, 0.5, 0.1858], ["C", 0.6667, 0.8333, 0.1858], ["C", 0.5, 1.0, 0.1858], ["C", 0.6667, 0.3333, 0.1858], ["C", 0.8333, 0.6667, 0.1858], ["C", 0.8333, 0.1667, 0.1858], ["Si", 1.0, 0.5, 0.2288], ["Si", 0.1667, 0.8333, 0.2288], ["Si", 0.0, 0.0, 0.2288], ["Si", 0.1667, 0.3333, 0.2288], ["Si", 0.3333, 0.6667, 0.2288], ["Si", 0.3333, 0.1667, 0.2288], ["Si", 0.5, 0.5, 0.2288], ["Si", 0.6667, 0.8333, 0.2288], ["Si", 0.5, 1.0, 0.2288], ["Si", 0.6667, 0.3333, 0.2288], ["Si", 0.8333, 0.6667, 0.2288], ["Si", 0.8333, 0.1667, 0.2288], ["C", 0.1667, 0.6667, 0.2432], ["C", 0.3333, 0.0, 0.2432], ["C", 0.1667, 0.1667, 0.2432], ["C", 0.3333, 0.5, 0.2432], ["C", 0.5, 0.8333, 0.2432], ["C", 0.5, 0.3333, 0.2432], ["C", 0.6667, 0.6667, 0.2432], ["C", 0.8333, 0.0, 0.2432], ["C", 0.6667, 0.1667, 0.2432], ["C", 0.8333, 0.5, 0.2432], ["C", 0.0, 0.8333, 0.2432], ["C", 0.0, 0.3333, 0.2432], ["H", 0.1667, 0.6667, 0.2675], ["H", 0.3333, 0.0, 0.2675], ["H", 0.1667, 0.1667, 0.2675], ["H", 0.3333, 0.5, 0.2675], ["H", 0.5, 0.8333, 0.2675], ["H", 0.5, 0.3333, 0.2675], ["H", 0.6667, 0.6667, 0.2675], ["H", 0.8333, 0.0, 0.2675], ["H", 0.6667, 0.1667, 0.2675], ["H", 0.8333, 0.5, 0.2675], ["H", 0.0, 0.8333, 0.2675], ["H", 0.0, 0.3333, 0.2675], ["Zr", 0.879, 0.3435, 0.9331], ["Zr", 0.7035, 0.8034, 0.8683], ["O", 0.2681, 0.764, 0.8572], ["O", 0.9722, 0.9516, 0.7167], ["Zr", 0.8202, 0.9876, 0.9369], ["O", 0.5361, 0.2825, 0.7138], ["O", 0.5324, 0.5386, 0.7176], ["O", 0.4836, 0.3184, 0.9073], ["Zr", 0.6983, 0.5196, 0.933], ["Zr", 0.19, 0.585, 0.75], ["Zr", 0.8384, 0.3415, 0.8625], ["O", 0.492, 0.9282, 0.7253], ["Zr", 0.6687, 0.4964, 0.6927], ["Zn", 0.0316, 0.7597, 0.8702], ["Zr", 0.9025, 0.9229, 0.7591], ["N", 0.9865, 0.9849, 0.9596], ["N", 0.6331, 0.6276, 0.8384], ["O", 0.6291, 0.1317, 0.9018], ["Zr", 0.5389, 0.1308, 0.74], ["O", 0.4076, 0.123, 0.7754], ["O", 0.0253, 0.0138, 0.6594], ["O", 0.6555, 0.8254, 0.9629], ["O", 0.7395, 0.417, 0.8299], ["O", 0.8702, 0.7203, 0.7694], ["Zn", 0.8484, 0.8559, 0.6792], ["O", 0.6462, 0.6381, 0.9026], ["O", 0.4966, 0.0041, 0.9636], ["O", 0.5584, 0.4482, 0.7857], ["O", 0.8987, 0.9386, 0.8974], ["N", 0.6805, 0.3395, 0.9585], ["O", 0.8208, 0.6596, 0.9637], ["O", 0.7841, 0.4323, 0.8984], ["Zr", 0.2247, 0.5661, 0.8738], ["O", 0.0988, 0.007, 0.7803], ["O", 0.0336, 0.485, 0.8475], ["O", 0.3424, 0.4957, 0.9033], ["O", 0.6798, 0.3462, 0.6602], ["N", 0.5009, 0.5065, 0.9575], ["O", 0.1791, 0.1617, 0.9023], ["Zr", 0.7285, 0.0112, 0.8081], ["O", 0.2083, 0.806, 0.7992], ["Zr", 0.3958, 0.4393, 0.8168], ["Zn", 0.1074, 0.2027, 0.7928], ["Zn", 0.1084, 0.907, 0.8156], ["N", 0.9087, 0.1266, 0.778], ["N", 0.8281, 0.4904, 0.7154], ["O", 0.618, 0.8678, 0.9054], ["Zr", 0.4663, 0.9348, 0.8837], ["O", 0.6929, 0.8479, 0.7736], ["O", 0.5334, 0.9756, 0.7936], ["Zr", 0.1167, 0.9506, 0.9284], ["Zr", 0.3158, 0.3356, 0.9326], ["O", 0.8534, 0.9695, 0.8393], ["N", 0.6753, 0.8408, 0.665], ["Zr", 0.1486, 0.671, 0.936], ["O", 0.0687, 0.4888, 0.9073], ["O", 0.265, 0.294, 0.7138], ["O", 0.2797, 0.3663, 0.7783], ["Zr", 0.3483, 0.4914, 0.6882], ["Zr", 0.3807, 0.7927, 0.8159], ["Zn", 0.6649, 0.0032, 0.6798], ["Zr", 0.3309, 0.1386, 0.8712], ["O", 0.9163, 0.2203, 0.8869], ["O", 0.1782, 0.8323, 0.6615], ["N", 0.0361, 0.75, 0.9116], ["O", 0.3676, 0.6743, 0.7785], ["N", 0.4494, 0.3028, 0.8404], ["O", 0.8196, 0.6623, 0.6618], ["Zr", 0.0192, 0.1213, 0.8672], ["O", 0.5698, 0.8694, 0.8464], ["O", 0.3417, 0.5819, 0.8359], ["O", 0.1722, 0.8464, 0.9639], ["O", 0.6915, 0.2531, 0.7742], ["N", 0.4872, 0.9935, 0.6639], ["O", 0.3434, 0.6424, 0.7164], ["Zr", 0.1821, 0.1012, 0.6943], ["O", 0.0086, 0.5059, 0.6586], ["O", 0.1837, 0.346, 0.6602], ["O", 0.3405, 0.7316, 0.908], ["O", 0.0426, 0.3975, 0.724], ["Zn", 0.4245, 0.3771, 0.7473], ["N", 0.998, 0.5054, 0.9626], ["Zr", 0.7461, 0.5889, 0.8066], ["O", 0.1299, 0.9924, 0.8552], ["Zn", 0.2303, 0.9297, 0.7583], ["O", 0.1616, 0.2658, 0.8375], ["N", 0.8404, 0.1664, 0.959], ["O", 0.2964, 0.0211, 0.7147], ["Zn", 0.9561, 0.6581, 0.7362], ["O", 0.7328, 0.1771, 0.8323], ["Zn", 0.5217, 0.7897, 0.7484], ["Zr", 0.8914, 0.3673, 0.6902], ["O", 0.3304, 0.167, 0.9608], ["O", 0.9516, 0.7106, 0.8309], ["Zn", 0.0467, 0.6074, 0.8134], ["O", 0.3284, 0.1718, 0.6586], ["N", 0.1635, 0.7454, 0.7339], ["O", 0.1774, 0.3349, 0.9627], ["O", 0.3341, 0.6701, 0.9634], ["Zn", 0.5907, 0.4615, 0.8681], ["Zr", 0.5518, 0.2065, 0.8124], ["Zr", 0.8835, 0.2872, 0.7579], ["O", 0.4385, 0.0473, 0.8463], ["Zn", 0.4955, 0.1682, 0.6762], ["O", 0.0139, 0.4793, 0.7802], ["Zr", 0.4864, 0.6791, 0.931], ["Zr", 0.3141, 0.8192, 0.6925], ["N", 0.3345, 0.0045, 0.9062], ["Zr", 0.508, 0.1532, 0.9343], ["O", 0.8345, 0.186, 0.6607], ["O", 0.5004, 0.4927, 0.6591], ["O", 0.3296, 0.6625, 0.6608], ["O", 0.7511, 0.1844, 0.7205]]}, "structure_after_r2scan": {"lattice_angstrom": [[9.228, 5.328, 0.0], [-9.228, 5.328, 0.0], [0.0, 0.0, 44.011]], "sites_fractional": [["Si", 0.0038, 0.5038, 0.6218], ["Si", 0.1672, 0.8335, 0.6237], ["Si", 0.0039, 0.0046, 0.622], ["Si", 0.1682, 0.3366, 0.6227], ["Si", 0.3339, 0.6682, 0.6227], ["Si", 0.3311, 0.168, 0.6208], ["Si", 0.5, 0.501, 0.6216], ["Si", 0.6677, 0.8351, 0.6262], ["Si", 0.4963, 0.9985, 0.6242], ["Si", 0.6698, 0.3362, 0.6219], ["Si", 0.8308, 0.6664, 0.6237], ["Si", 0.8355, 0.1715, 0.6231], ["C", 0.1688, 0.6695, 0.6082], ["C", 0.332, 0.0008, 0.6085], ["C", 0.1673, 0.1704, 0.6076], ["C", 0.3342, 0.5022, 0.6082], ["C", 0.5012, 0.8348, 0.6096], ["C", 0.5014, 0.3343, 0.6083], ["C", 0.6667, 0.6686, 0.6091], ["C", 0.8347, 0.0028, 0.6096], ["C", 0.6656, 0.1668, 0.6092], ["C", 0.8351, 0.5027, 0.6086], ["C", 0.9994, 0.8333, 0.6096], ["C", 0.0017, 0.3357, 0.6084], ["Si", 0.1673, 0.6674, 0.5655], ["Si", 0.3331, 0.9995, 0.5656], ["Si", 0.1663, 0.1673, 0.5651], ["Si", 0.3334, 0.5006, 0.5654], ["Si", 0.5006, 0.8336, 0.5663], ["Si", 0.5005, 0.3334, 0.5652], ["Si", 0.6667, 0.6676, 0.566], ["Si", 0.8331, 0.0003, 0.5662], ["Si", 0.6661, 0.1661, 0.5659], ["Si", 0.8335, 0.5006, 0.5655], ["Si", 0.9996, 0.8327, 0.566], ["Si", 0.0003, 0.3333, 0.5655], ["C", 0.1667, 0.5, 0.5513], ["C", 0.3333, 0.8333, 0.5513], ["C", 0.1667, 1.0, 0.5513], ["C", 0.3333, 0.3333, 0.5513], ["C", 0.5, 0.6667, 0.5513], ["C", 0.5, 0.1667, 0.5513], ["C", 0.6667, 0.5, 0.5513], ["C", 0.8333, 0.8333, 0.5513], ["C", 0.6667, 1.0, 0.5513], ["C", 0.8333, 0.3333, 0.5513], ["C", 0.0, 0.6667, 0.5513], ["C", 0.0, 0.1667, 0.5513], ["Si", 0.1667, 0.5, 0.5082], ["Si", 0.3333, 0.8333, 0.5082], ["Si", 0.1667, 1.0, 0.5082], ["Si", 0.3333, 0.3333, 0.5082], ["Si", 0.5, 0.6667, 0.5082], ["Si", 0.5, 0.1667, 0.5082], ["Si", 0.6667, 0.5, 0.5082], ["Si", 0.8333, 0.8333, 0.5082], ["Si", 0.6667, 1.0, 0.5082], ["Si", 0.8333, 0.3333, 0.5082], ["Si", 0.0, 0.6667, 0.5082], ["Si", 0.0, 0.1667, 0.5082], ["C", 0.1667, 0.6667, 0.4939], ["C", 0.3333, 0.0, 0.4939], ["C", 0.1667, 0.1667, 0.4939], ["C", 0.3333, 0.5, 0.4939], ["C", 0.5, 0.8333, 0.4939], ["C", 0.5, 0.3333, 0.4939], ["C", 0.6667, 0.6667, 0.4939], ["C", 0.8333, 0.0, 0.4939], ["C", 0.6667, 0.1667, 0.4939], ["C", 0.8333, 0.5, 0.4939], ["C", 0.0, 0.8333, 0.4939], ["C", 0.0, 0.3333, 0.4939], ["Si", 0.1667, 0.6667, 0.451], ["Si", 0.3333, 0.0, 0.451], ["Si", 0.1667, 0.1667, 0.451], ["Si", 0.3333, 0.5, 0.451], ["Si", 0.5, 0.8333, 0.451], ["Si", 0.5, 0.3333, 0.451], ["Si", 0.6667, 0.6667, 0.451], ["Si", 0.8333, 0.0, 0.451], ["Si", 0.6667, 0.1667, 0.451], ["Si", 0.8333, 0.5, 0.451], ["Si", 0.0, 0.8333, 0.451], ["Si", 0.0, 0.3333, 0.451], ["C", 1.0, 0.5, 0.4369], ["C", 0.1667, 0.8333, 0.4369], ["C", 0.0, 0.0, 0.4369], ["C", 0.1667, 0.3333, 0.4369], ["C", 0.3333, 0.6667, 0.4369], ["C", 0.3333, 0.1667, 0.4369], ["C", 0.5, 0.5, 0.4369], ["C", 0.6667, 0.8333, 0.4369], ["C", 0.5, 1.0, 0.4369], ["C", 0.6667, 0.3333, 0.4369], ["C", 0.8333, 0.6667, 0.4369], ["C", 0.8333, 0.1667, 0.4369], ["Si", 1.0, 0.5, 0.3938], ["Si", 0.1667, 0.8333, 0.3938], ["Si", 0.0, 0.0, 0.3938], ["Si", 0.1667, 0.3333, 0.3938], ["Si", 0.3333, 0.6667, 0.3938], ["Si", 0.3333, 0.1667, 0.3938], ["Si", 0.5, 0.5, 0.3938], ["Si", 0.6667, 0.8333, 0.3938], ["Si", 0.5, 1.0, 0.3938], ["Si", 0.6667, 0.3333, 0.3938], ["Si", 0.8333, 0.6667, 0.3938], ["Si", 0.8333, 0.1667, 0.3938], ["C", 0.1667, 0.6667, 0.3795], ["C", 0.3333, 0.0, 0.3795], ["C", 0.1667, 0.1667, 0.3795], ["C", 0.3333, 0.5, 0.3795], ["C", 0.5, 0.8333, 0.3795], ["C", 0.5, 0.3333, 0.3795], ["C", 0.6667, 0.6667, 0.3795], ["C", 0.8333, 0.0, 0.3795], ["C", 0.6667, 0.1667, 0.3795], ["C", 0.8333, 0.5, 0.3795], ["C", 0.0, 0.8333, 0.3795], ["C", 0.0, 0.3333, 0.3795], ["H", 0.1667, 0.6667, 0.3552], ["H", 0.3333, 0.0, 0.3552], ["H", 0.1667, 0.1667, 0.3552], ["H", 0.3333, 0.5, 0.3552], ["H", 0.5, 0.8333, 0.3552], ["H", 0.5, 0.3333, 0.3552], ["H", 0.6667, 0.6667, 0.3552], ["H", 0.8333, 0.0, 0.3552], ["H", 0.6667, 0.1667, 0.3552], ["H", 0.8333, 0.5, 0.3552], ["H", 0.0, 0.8333, 0.3552], ["H", 0.0, 0.3333, 0.3552], ["Si", 0.9988, 0.4991, 0.0016], ["Si", 0.1655, 0.8331, 0.0012], ["Si", 0.9957, 0.9951, 0.9981], ["Si", 0.1653, 0.3308, 0.9998], ["Si", 0.3324, 0.6644, 0.0011], ["Si", 0.3313, 0.1634, 0.9995], ["Si", 0.4983, 0.4975, 0.9979], ["Si", 0.6639, 0.8298, 0.0006], ["Si", 0.4993, 0.998, 0.0004], ["Si", 0.669, 0.3311, 0.9983], ["Si", 0.8308, 0.6632, 0.0006], ["Si", 0.8331, 0.1641, 0.999], ["C", 0.1672, 0.6669, 0.0147], ["C", 0.3328, 0.9993, 0.0143], ["C", 0.1644, 0.1628, 0.0132], ["C", 0.3328, 0.4976, 0.0139], ["C", 0.4989, 0.8315, 0.0144], ["C", 0.4998, 0.3312, 0.0125], ["C", 0.6638, 0.6636, 0.0139], ["C", 0.8313, 0.997, 0.0137], ["C", 0.667, 0.165, 0.0138], ["C", 0.831, 0.4976, 0.0148], ["C", 0.9979, 0.8311, 0.014], ["C", 0.9995, 0.3308, 0.0142], ["Si", 0.1668, 0.6668, 0.0575], ["Si", 0.3333, 0.0003, 0.0572], ["Si", 0.166, 0.1655, 0.0566], ["Si", 0.3335, 0.4994, 0.0569], ["Si", 0.5, 0.8332, 0.0573], ["Si", 0.5002, 0.3331, 0.0564], ["Si", 0.6656, 0.6657, 0.057], ["Si", 0.8331, 0.9996, 0.0569], ["Si", 0.6671, 0.1668, 0.0568], ["Si", 0.8323, 0.4991, 0.0573], ["Si", 0.9994, 0.8331, 0.057], ["Si", 0.9997, 0.3324, 0.0571], ["C", 0.1667, 0.5, 0.0714], ["C", 0.3333, 0.8333, 0.0714], ["C", 0.1667, 1.0, 0.0714], ["C", 0.3333, 0.3333, 0.0714], ["C", 0.5, 0.6667, 0.0714], ["C", 0.5, 0.1667, 0.0714], ["C", 0.6667, 0.5, 0.0714], ["C", 0.8333, 0.8333, 0.0714], ["C", 0.6667, 1.0, 0.0714], ["C", 0.8333, 0.3333, 0.0714], ["C", 0.0, 0.6667, 0.0714], ["C", 0.0, 0.1667, 0.0714], ["Si", 0.1667, 0.5, 0.1144], ["Si", 0.3333, 0.8333, 0.1144], ["Si", 0.1667, 1.0, 0.1144], ["Si", 0.3333, 0.3333, 0.1144], ["Si", 0.5, 0.6667, 0.1144], ["Si", 0.5, 0.1667, 0.1144], ["Si", 0.6667, 0.5, 0.1144], ["Si", 0.8333, 0.8333, 0.1144], ["Si", 0.6667, 1.0, 0.1144], ["Si", 0.8333, 0.3333, 0.1144], ["Si", 0.0, 0.6667, 0.1144], ["Si", 0.0, 0.1667, 0.1144], ["C", 0.1667, 0.6667, 0.1287], ["C", 0.3333, 0.0, 0.1287], ["C", 0.1667, 0.1667, 0.1287], ["C", 0.3333, 0.5, 0.1287], ["C", 0.5, 0.8333, 0.1287], ["C", 0.5, 0.3333, 0.1287], ["C", 0.6667, 0.6667, 0.1287], ["C", 0.8333, 0.0, 0.1287], ["C", 0.6667, 0.1667, 0.1287], ["C", 0.8333, 0.5, 0.1287], ["C", 0.0, 0.8333, 0.1287], ["C", 0.0, 0.3333, 0.1287], ["Si", 0.1667, 0.6667, 0.1716], ["Si", 0.3333, 0.0, 0.1716], ["Si", 0.1667, 0.1667, 0.1716], ["Si", 0.3333, 0.5, 0.1716], ["Si", 0.5, 0.8333, 0.1716], ["Si", 0.5, 0.3333, 0.1716], ["Si", 0.6667, 0.6667, 0.1716], ["Si", 0.8333, 0.0, 0.1716], ["Si", 0.6667, 0.1667, 0.1716], ["Si", 0.8333, 0.5, 0.1716], ["Si", 0.0, 0.8333, 0.1716], ["Si", 0.0, 0.3333, 0.1716], ["C", 1.0, 0.5, 0.1858], ["C", 0.1667, 0.8333, 0.1858], ["C", 0.0, 0.0, 0.1858], ["C", 0.1667, 0.3333, 0.1858], ["C", 0.3333, 0.6667, 0.1858], ["C", 0.3333, 0.1667, 0.1858], ["C", 0.5, 0.5, 0.1858], ["C", 0.6667, 0.8333, 0.1858], ["C", 0.5, 1.0, 0.1858], ["C", 0.6667, 0.3333, 0.1858], ["C", 0.8333, 0.6667, 0.1858], ["C", 0.8333, 0.1667, 0.1858], ["Si", 1.0, 0.5, 0.2288], ["Si", 0.1667, 0.8333, 0.2288], ["Si", 0.0, 0.0, 0.2288], ["Si", 0.1667, 0.3333, 0.2288], ["Si", 0.3333, 0.6667, 0.2288], ["Si", 0.3333, 0.1667, 0.2288], ["Si", 0.5, 0.5, 0.2288], ["Si", 0.6667, 0.8333, 0.2288], ["Si", 0.5, 1.0, 0.2288], ["Si", 0.6667, 0.3333, 0.2288], ["Si", 0.8333, 0.6667, 0.2288], ["Si", 0.8333, 0.1667, 0.2288], ["C", 0.1667, 0.6667, 0.2432], ["C", 0.3333, 0.0, 0.2432], ["C", 0.1667, 0.1667, 0.2432], ["C", 0.3333, 0.5, 0.2432], ["C", 0.5, 0.8333, 0.2432], ["C", 0.5, 0.3333, 0.2432], ["C", 0.6667, 0.6667, 0.2432], ["C", 0.8333, 0.0, 0.2432], ["C", 0.6667, 0.1667, 0.2432], ["C", 0.8333, 0.5, 0.2432], ["C", 0.0, 0.8333, 0.2432], ["C", 0.0, 0.3333, 0.2432], ["H", 0.1667, 0.6667, 0.2675], ["H", 0.3333, 0.0, 0.2675], ["H", 0.1667, 0.1667, 0.2675], ["H", 0.3333, 0.5, 0.2675], ["H", 0.5, 0.8333, 0.2675], ["H", 0.5, 0.3333, 0.2675], ["H", 0.6667, 0.6667, 0.2675], ["H", 0.8333, 0.0, 0.2675], ["H", 0.6667, 0.1667, 0.2675], ["H", 0.8333, 0.5, 0.2675], ["H", 0.0, 0.8333, 0.2675], ["H", 0.0, 0.3333, 0.2675], ["Zr", 0.8777, 0.3419, 0.9355], ["Zr", 0.6955, 0.7768, 0.8685], ["O", 0.2423, 0.7252, 0.8564], ["O", 0.9692, 0.9389, 0.717], ["Zr", 0.8182, 0.9884, 0.9349], ["O", 0.5349, 0.2799, 0.7148], ["O", 0.5272, 0.5391, 0.7178], ["O", 0.4794, 0.3072, 0.9077], ["Zr", 0.6903, 0.5115, 0.9334], ["Zr", 0.1808, 0.5925, 0.7527], ["Zr", 0.8173, 0.2966, 0.8655], ["O", 0.4891, 0.9195, 0.7251], ["Zr", 0.6626, 0.4946, 0.692], ["Zn", 0.0565, 0.747, 0.8697], ["Zr", 0.8986, 0.9051, 0.7594], ["N", 0.9806, 0.9809, 0.9589], ["N", 0.631, 0.5948, 0.8404], ["O", 0.6233, 0.1231, 0.8986], ["Zr", 0.5442, 0.123, 0.7388], ["O", 0.4092, 0.1006, 0.7746], ["O", 0.0219, 0.0124, 0.6593], ["O", 0.6551, 0.8252, 0.9623], ["O", 0.7387, 0.3835, 0.8299], ["O", 0.8635, 0.7041, 0.7713], ["Zn", 0.8457, 0.8532, 0.6793], ["O", 0.6386, 0.6324, 0.9049], ["O", 0.4957, 0.0008, 0.9633], ["O", 0.5602, 0.4338, 0.7854], ["O", 0.8985, 0.9152, 0.8979], ["N", 0.6778, 0.3313, 0.9582], ["O", 0.8173, 0.6522, 0.9635], ["O", 0.7707, 0.4188, 0.8966], ["Zr", 0.2143, 0.5333, 0.8743], ["O", 0.0975, 0.9816, 0.7808], ["O", 0.0189, 0.4223, 0.8492], ["O", 0.3343, 0.4781, 0.9041], ["O", 0.6739, 0.3437, 0.6603], ["N", 0.4966, 0.4966, 0.9576], ["O", 0.1745, 0.1393, 0.9017], ["Zr", 0.719, 0.9821, 0.8075], ["O", 0.1886, 0.7424, 0.7966], ["Zr", 0.3984, 0.4129, 0.818], ["Zn", 0.1092, 0.1754, 0.7951], ["Zn", 0.0962, 0.857, 0.8126], ["N", 0.9115, 0.105, 0.7796], ["N", 0.8223, 0.4893, 0.7145], ["O", 0.6172, 0.8612, 0.9047], ["Zr", 0.4608, 0.9174, 0.883], ["O", 0.6869, 0.8349, 0.771], ["O", 0.5217, 0.9461, 0.7957], ["Zr", 0.1009, 0.9309, 0.9279], ["Zr", 0.3101, 0.3201, 0.9328], ["O", 0.8445, 0.9423, 0.8391], ["N", 0.6723, 0.8379, 0.6651], ["Zr", 0.1506, 0.6641, 0.9355], ["O", 0.06, 0.4746, 0.9078], ["O", 0.262, 0.2908, 0.7135], ["O", 0.2826, 0.335, 0.7801], ["Zr", 0.3401, 0.4884, 0.6884], ["Zr", 0.3689, 0.7568, 0.8159], ["Zn", 0.6644, 0.0026, 0.6796], ["Zr", 0.317, 0.1125, 0.8691], ["O", 0.9064, 0.1813, 0.8906], ["O", 0.1763, 0.8305, 0.6609], ["N", 0.0291, 0.7317, 0.9116], ["O", 0.3674, 0.6508, 0.7773], ["N", 0.4529, 0.2719, 0.8398], ["O", 0.8154, 0.6582, 0.6615], ["Zr", 0.0099, 0.0906, 0.8674], ["O", 0.5575, 0.8331, 0.8463], ["O", 0.3316, 0.5507, 0.8357], ["O", 0.1661, 0.8356, 0.9635], ["O", 0.6933, 0.2197, 0.7748], ["N", 0.4855, 0.9924, 0.6639], ["O", 0.3269, 0.6344, 0.717], ["Zr", 0.1785, 0.0989, 0.6935], ["O", 0.0065, 0.5045, 0.6588], ["O", 0.1796, 0.3444, 0.66], ["O", 0.3373, 0.7142, 0.9067], ["O", 0.0402, 0.3983, 0.7244], ["Zn", 0.4258, 0.3711, 0.7469], ["N", 0.9994, 0.5027, 0.9632], ["Zr", 0.7466, 0.5613, 0.8077], ["O", 0.1218, 0.9579, 0.8529], ["Zn", 0.23, 0.9342, 0.7552], ["O", 0.1707, 0.2337, 0.84], ["N", 0.837, 0.162, 0.9594], ["O", 0.2984, 0.022, 0.7125], ["Zn", 0.9518, 0.6571, 0.7347], ["O", 0.7184, 0.1385, 0.8344], ["Zn", 0.5132, 0.7649, 0.7454], ["Zr", 0.8905, 0.3676, 0.6904], ["O", 0.3312, 0.1604, 0.9608], ["O", 0.9494, 0.6737, 0.832], ["Zn", 0.0278, 0.5524, 0.8177], ["O", 0.3254, 0.1712, 0.6584], ["N", 0.1581, 0.75, 0.7328], ["O", 0.1756, 0.3288, 0.9626], ["O", 0.3344, 0.6667, 0.9634], ["Zn", 0.6057, 0.4242, 0.8675], ["Zr", 0.547, 0.1701, 0.8123], ["Zr", 0.889, 0.2653, 0.7576], ["O", 0.4201, 0.0101, 0.8453], ["Zn", 0.4891, 0.1649, 0.6766], ["O", 0.0029, 0.455, 0.7801], ["Zr", 0.4858, 0.6718, 0.9313], ["Zr", 0.3107, 0.8152, 0.6915], ["N", 0.3302, 0.9866, 0.9056], ["Zr", 0.5037, 0.1437, 0.9332], ["O", 0.8347, 0.1871, 0.6605], ["O", 0.4938, 0.491, 0.6593], ["O", 0.3282, 0.6617, 0.6606], ["O", 0.7539, 0.1768, 0.7197]]}, "definitions": "The barrier for holes is the channel's valence edge less the insulator's, and that for electrons is the insulator's conduction edge less the channel's. By our own rule, the glass's valence edge passes over one filled level for every 20 anions, which in oxides usually puts it 0.2 to 0.7 eV under the highest, and with nitrogen can put it further. Its conduction edge passes over up to as many empty levels that are spread over fewer than ten atoms.", "run_times": ["r²SCAN and HSE06 on the channel's crystal (8 atoms): 8 s on 16 vCPUs (Intel Xeon).", "melt, quench and vibrations of the glass with PET-MAD, 6 runs (109 atoms): 2,217 to 3,262 s each on 4 vCPUs (AMD EPYC).", "r²SCAN relaxation of the glass in the DFT code, 6 runs (109 atoms): 235 to 1,387 s each on 16 vCPUs (AMD EPYC, Intel Xeon).", "levels of the glass in the DFT code, once with HSE06 and twice with dielectric-dependent PBE0, 6 runs (109 atoms): 264 to 502 s each on 16 vCPUs (AMD EPYC, Intel Xeon).", "melt and quench of the insulator on the channel with PET-MAD, 10 runs (281 atoms): 1,092 to 2,116 s each on 16 vCPUs (AMD EPYC, Intel Xeon).", "r²SCAN relaxation of the stack in the DFT code, 10 runs (377 atoms): 192 to 466 s each on 16 vCPUs (AMD EPYC, Intel Xeon)."]}